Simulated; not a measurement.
{"formula": "Ni2Si", "space_group": "Pnma", "property": "band gap", "method": {"name": "HSE06, without phonons or spin–orbit coupling", "program": "dft", "known_error": "In our tests HSE06 closed several narrow gaps, of up to 0.3 eV, and an optical one of 0.75 eV. A zero can also be false where the real crystal has a lower symmetry."}, "structure": {"cell": {"a": 4.935, "b": 3.698, "c": 7.006}, "sites": [["Ni", "4c", 0.042, 0.25, 0.2058], ["Ni", "4c", 0.1707, 0.25, 0.56], ["Si", "4c", 0.2102, 0.25, 0.8857]], "relaxed_in": "r²SCAN", "starting_structure": "a measured one from the Crystallography Open Database"}, "values": {"band_gap_eV": 0.0}, "measured": ["Measured: band gap 0 eV (metallic, no gap)."], "ground_state": {"method": "r²SCAN", "program": "dft", "energy_above_hull_meV_per_atom": 0, "band_gap_eV": 0.0, "magnetic_order": "none"}, "run_times": {"this_property": ["HSE06 single point with band energies (12 atoms, 120 k-points, bands at 9 k-points): 1.7 min on 16 vCPUs (AMD EPYC)."]}}